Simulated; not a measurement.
{"material": "amorphous SiO₂/largely crystalline HfO₂ with an oxide layer of 50% Dy and 50% Nd", "family": "dipole layers between amorphous silica and largely crystalline hafnia", "design": {"dopant": "Dy", "codopant": "Nd", "share": 50}, "added_cations_1e14_per_cm2": {"Dy": 3.63, "Nd": 3.63}, "method": "Learned potentials made this structure. NEP89 quenched the two films, and PET-MAD relaxed them, and then, with every mass set to 25 u, melted the middle of the stack at 5000 K, held it at 3200 K for 4.5 ps, cooled it to 1400 K in 9 ps and then to 100 K, and relaxed it. r²SCAN in our DFT code at 500 eV (PAW, Γ point, dipole correction) then relaxed it for up to 12 steps, towards 0.12 eV/Å. Atoms tagged 0 stayed where the potentials put them, and those tagged 2 moved as one body. The undoped stacks' and crystalline oxides' values were calculated beforehand in our DFT code, with the same PAW files. A threshold shift is the vacuum step of a blank, which is the same stack with a layer of HfO₂, less this stack's. The learned potential is poor for open 4f shells, so it melted Y in place of Dy, and only the DFT relaxation tells the two apart. There Dy is trivalent, with its 4f electrons held in the core, so their levels are left out of the gap. The learned potential is poor for open 4f shells, so it melted La in place of Nd, and only the DFT relaxation tells the two apart. There Nd is trivalent, with its 4f electrons held in the core, so their levels are left out of the gap.", "check_against_measurements": "This method missed its check: for six elements, differences between mean shifts were 0.32 V off, where 0.25 was allowed and predicting no change gives 0.44. That supports a large change's direction, and not its size. The other quantities are unchecked. Measured with Dy alone, in other stacks: about −0.25 V from a 1 nm cap, of which an unknown share reached the interface (Van Elshocht et al., Journal of Vacuum Science and Technology B 27, 209, 2009). No measured shift was compared for Nd.", "limits": "There is no silicon channel, gate metal or fixed charge, and the layer was put at the interface by hand. The potentials have no explicit long-range electrostatics. PET-MAD's energies favour large dipoles more than r²SCAN's do, so it probably exaggerates differences between layers. The slab's free faces can set its gap. The melt's height is fixed by an assumed volume for each oxide, which the added thickness mostly repeats.", "note": "This is one small glass. Its step scatters from glass to glass by 0.6 to 1.2 V, depending on the layer, so only the mean of many is a prediction. A state's shares are as our DFT code divides it among the atoms, and another division would give other shares.", "caution": "Some of these results are doubtful; see the notes after them.", "zero_of_the_shifts": "The blank only adds HfO₂ to HfO₂, which should shift nothing, yet its vacuum step lies 0.26 ± 0.05 V from that of the stack with no layer, for an unknown cause. So the zero of these shifts is unsure by about that much, and those from the blank were mostly more negative than the measured ones.", "threshold_shift_of_all_cells_V": {"mean": -0.592, "standard_error": 0.069, "cells": 128, "mean_from_the_stack_with_no_layer": -0.327}, "r2SCAN": {"vacuum_step_hafnia_less_silica_eV": -0.369, "slab_gap_eV": 4.014, "highest_filled_state_shares": {"Si": 0.0, "O": 0.95, "Hf": 0.03, "Dy": 0.0, "Nd": 0.01}, "lowest_empty_state_shares": {"Si": 0.1, "O": 0.63, "Hf": 0.03, "Dy": 0.07, "Nd": 0.17}, "threshold_shift_V": -1.425, "largest_force_left_eV_per_angstrom": 1.279, "dopants": {"Dy": {"effective_coordination_number": 4.96, "oxygen_bond_angstrom": 2.264, "share_of_its_oxygens_on_Si": 0.5, "share_of_its_oxygens_on_Hf": 0.5}, "Nd": {"effective_coordination_number": 5.12, "oxygen_bond_angstrom": 2.381, "share_of_its_oxygens_on_Si": 0.39, "share_of_its_oxygens_on_Hf": 0.61}}, "Si_O_Si_bridges": 42, "oxygens_on_one_Si": 12, "O_O_bonds": 0}, "structure_from_the_learned_potentials": {"cell_angstrom": [10.5, 10.5, 29.0], "elements": "Si O O Si O O Si O O O O O O O O O O O Si Si O Si O O O O Si Si O O Si O O Si Si O Si O Si Si O O O O Si Si O O O O O O O Si Si O O O Si Si Si O O Si O O O Si O O O Si O O O O Hf O O O O Hf O O O O Hf O O O O O O Hf O Hf O O Hf O O O O Hf Hf Hf Hf Hf O Hf Hf Hf Hf O Hf Hf Hf O Hf O O O O Hf O Hf O O O O O O O O O O Hf O O Hf O Hf O O O O Dy O Nd O Dy O Nd Nd O O O Nd Dy O O O O Dy", "tags": "00100110100011011001000010011011101100100111100001101101110010010111010111121121111211222212122221221222112121112122112211122111221212221122211211111111111111111111", "positions_angstrom": [[9.808, 4.388, 5.937], [6.827, 3.411, 7.73], [9.265, 6.732, 12.113], [0.954, 9.727, 6.384], [6.502, 7.398, 5.388], [5.05, 6.82, 9.741], [3.008, 4.512, 9.148], [2.878, 5.903, 8.293], [8.635, 7.584, 9.722], [0.759, 0.532, 5.398], [5.803, 4.938, 5.94], [9.678, 7.114, 7.392], [9.662, 10.132, 13.709], [5.784, 1.884, 9.733], [9.866, 4.404, 7.551], [3.016, 8.265, 9.287], [0.74, 7.795, 10.681], [4.779, 7.23, 7.225], [6.358, 0.833, 6.372], [9.783, 1.608, 10.559], [8.28, 4.0, 5.542], [10.03, 7.358, 5.829], [0.396, 3.266, 5.444], [7.738, 0.859, 7.271], [6.18, 4.432, 10.158], [0.888, 8.255, 5.703], [6.811, 3.658, 6.134], [9.865, 6.936, 10.621], [2.196, 9.91, 11.16], [4.859, 0.7, 7.088], [10.421, 4.184, 9.065], [3.134, 7.631, 11.955], [5.727, 6.067, 12.129], [3.263, 0.778, 7.522], [5.806, 3.321, 9.001], [3.58, 4.892, 10.665], [3.914, 7.117, 8.568], [10.159, 9.804, 7.406], [5.13, 1.312, 11.136], [6.037, 6.415, 6.583], [4.265, 3.652, 8.549], [5.628, 8.216, 16.978], [1.06, 1.845, 14.43], [1.537, 3.838, 9.119], [8.361, 0.278, 13.018], [0.844, 1.93, 6.249], [7.196, 6.24, 7.742], [6.655, 10.052, 5.391], [10.175, 5.834, 5.262], [3.544, 1.745, 11.357], [9.55, 3.093, 9.924], [2.39, 1.992, 6.812], [10.208, 5.531, 9.919], [2.376, 0.906, 10.593], [7.415, 8.677, 5.785], [9.185, 0.509, 9.519], [0.886, 1.521, 10.766], [2.975, 0.891, 9.09], [9.21, 0.554, 7.918], [8.287, 7.394, 8.16], [6.085, 2.091, 13.925], [6.299, 2.237, 5.527], [8.869, 8.301, 5.141], [2.287, 8.343, 10.776], [10.222, 1.77, 7.449], [9.935, 3.958, 13.414], [8.865, 1.343, 11.875], [5.111, 5.532, 10.757], [7.6, 8.695, 7.428], [7.498, 9.422, 12.717], [2.43, 9.941, 7.052], [0.237, 3.22, 14.639], [8.17, 0.474, 18.332], [0.824, 8.469, 18.807], [6.398, 5.433, 20.21], [6.392, 9.102, 23.848], [6.343, 4.109, 18.495], [9.717, 10.438, 16.456], [2.894, 9.105, 23.85], [9.839, 2.92, 19.759], [6.724, 0.032, 16.459], [2.666, 9.646, 18.421], [0.612, 7.947, 14.54], [4.638, 6.699, 21.845], [2.937, 5.553, 20.242], [1.134, 0.483, 18.266], [4.636, 2.701, 23.422], [9.89, 6.663, 23.806], [1.14, 9.424, 22.036], [2.89, 3.85, 23.859], [7.828, 5.553, 18.075], [6.388, 1.408, 23.792], [7.565, 1.218, 14.162], [2.89, 0.039, 22.316], [1.132, 1.453, 21.837], [6.392, 0.04, 22.319], [4.636, 1.449, 21.836], [2.9, 0.264, 20.16], [9.891, 0.043, 22.322], [9.892, 9.107, 23.854], [9.902, 5.964, 20.007], [4.641, 9.422, 22.03], [8.14, 1.452, 21.84], [4.642, 7.955, 23.426], [6.546, 9.55, 18.4], [8.18, 1.817, 19.828], [1.138, 2.701, 23.426], [8.232, 1.339, 16.391], [6.385, 3.85, 23.849], [1.342, 6.681, 19.608], [7.995, 6.76, 19.651], [1.232, 1.963, 19.663], [8.143, 7.956, 23.427], [6.205, 7.955, 19.674], [6.388, 5.29, 22.325], [2.889, 5.291, 22.332], [4.65, 6.629, 19.703], [4.588, 10.474, 18.191], [1.141, 7.957, 23.431], [9.888, 1.411, 23.797], [7.838, 2.843, 17.785], [6.392, 2.816, 20.044], [3.204, 7.898, 19.231], [9.89, 5.293, 22.333], [8.143, 6.701, 21.844], [5.592, 6.897, 15.539], [9.825, 0.295, 20.219], [6.384, 0.238, 20.134], [8.141, 4.175, 22.039], [8.144, 9.424, 22.034], [3.025, 2.795, 19.805], [2.89, 6.662, 23.803], [7.392, 6.588, 14.59], [2.886, 1.408, 23.787], [1.139, 4.177, 22.044], [6.393, 6.66, 23.797], [9.924, 9.832, 18.452], [8.428, 8.414, 18.549], [4.636, 4.172, 22.034], [8.138, 2.704, 23.426], [9.888, 3.852, 23.858], [4.624, 1.611, 19.643], [3.877, 5.893, 15.354], [1.136, 6.704, 21.849], [6.497, 3.555, 14.428], [2.635, 9.66, 16.366], [9.013, 7.999, 13.861], [1.208, 4.409, 15.28], [9.932, 4.362, 17.679], [5.218, 10.23, 11.2], [4.72, 10.085, 15.782], [1.212, 3.014, 17.923], [7.831, 4.692, 12.959], [3.014, 4.169, 17.187], [4.983, 8.353, 14.325], [9.533, 2.852, 15.746], [5.987, 2.116, 12.286], [2.073, 6.338, 14.047], [5.416, 8.377, 12.185], [4.918, 5.536, 18.01], [4.86, 1.346, 14.587], [4.909, 2.793, 17.914], [1.36, 5.764, 17.903], [0.908, 10.312, 15.079]]}, "structure_after_r2SCAN": {"cell_angstrom": [10.5, 10.5, 29.0], "elements": "Si O O Si O O Si O O O O O O O O O O O Si Si O Si O O O O Si Si O O Si O O Si Si O Si O Si Si O O O O Si Si O O O O O O O Si Si O O O Si Si Si O O Si O O O Si O O O Si O O O O Hf O O O O Hf O O O O Hf O O O O O O Hf O Hf O O Hf O O O O Hf Hf Hf Hf Hf O Hf Hf Hf Hf O Hf Hf Hf O Hf O O O O Hf O Hf O O O O O O O O O O Hf O O Hf O Hf O O O O Dy O Nd O Dy O Nd Nd O O O Nd Dy O O O O Dy", "tags": "00100110100011011001000010011011101100100111100001101101110010010111010111121121111211222212122221221222112121112122112211122111221212221122211211111111111111111111", "positions_angstrom": [[9.808, 4.388, 5.937], [6.827, 3.411, 7.73], [9.332, 6.854, 12.09], [0.954, 9.727, 6.384], [6.502, 7.398, 5.388], [5.08, 6.824, 9.723], [3.03, 4.522, 9.169], [2.878, 5.903, 8.293], [8.64, 7.618, 9.712], [0.759, 0.532, 5.398], [5.803, 4.938, 5.94], [9.678, 7.114, 7.392], [9.668, 10.48, 13.688], [5.78, 1.872, 9.744], [9.866, 4.404, 7.551], [3.074, 8.313, 9.278], [0.786, 7.897, 10.59], [4.779, 7.23, 7.225], [6.358, 0.833, 6.372], [9.778, 1.677, 10.465], [8.28, 4.0, 5.542], [10.03, 7.358, 5.829], [0.396, 3.266, 5.444], [7.738, 0.859, 7.271], [6.24, 4.437, 10.07], [0.888, 8.255, 5.703], [6.811, 3.658, 6.134], [9.917, 7.024, 10.605], [2.279, 9.955, 11.256], [4.859, 0.7, 7.088], [10.447, 4.249, 9.058], [3.217, 7.624, 11.885], [5.924, 6.04, 12.038], [3.263, 0.778, 7.522], [5.808, 3.298, 8.99], [3.653, 4.905, 10.663], [3.914, 7.117, 8.568], [10.159, 9.804, 7.406], [5.111, 1.48, 11.211], [6.037, 6.415, 6.583], [4.265, 3.652, 8.549], [5.968, 7.968, 16.692], [1.572, 1.81, 13.49], [1.552, 3.87, 9.132], [8.355, 0.353, 12.791], [0.844, 1.93, 6.249], [7.196, 6.24, 7.742], [6.655, 10.052, 5.391], [10.175, 5.834, 5.262], [3.516, 1.882, 11.277], [9.541, 3.135, 9.81], [2.39, 1.992, 6.812], [10.235, 5.601, 9.905], [2.381, 0.945, 10.593], [7.415, 8.677, 5.785], [9.161, 0.509, 9.503], [0.865, 1.489, 10.624], [2.997, 0.831, 9.095], [9.21, 0.554, 7.918], [8.287, 7.394, 8.16], [6.182, 2.386, 13.856], [6.299, 2.237, 5.527], [8.869, 8.301, 5.141], [2.341, 8.391, 10.768], [10.222, 1.77, 7.449], [10.162, 3.769, 12.696], [8.777, 1.48, 11.718], [5.2, 5.514, 10.723], [7.6, 8.695, 7.428], [7.721, 9.41, 12.451], [2.43, 9.941, 7.052], [0.647, 3.098, 13.813], [8.968, 0.174, 17.583], [1.741, 8.171, 17.879], [7.293, 5.227, 19.402], [7.324, 8.896, 23.065], [7.292, 3.9, 17.722], [10.751, 10.417, 15.88], [3.826, 8.899, 23.067], [10.747, 2.682, 18.944], [7.873, -0.884, 15.574], [3.599, 9.425, 17.666], [0.954, 8.154, 13.989], [5.571, 6.493, 21.063], [3.917, 5.346, 19.427], [2.06, 0.19, 17.663], [5.569, 2.496, 22.639], [10.822, 6.457, 23.024], [2.072, 9.218, 21.254], [3.822, 3.644, 23.077], [8.818, 5.282, 17.315], [7.32, 1.203, 23.01], [7.478, 1.247, 13.918], [3.823, -0.167, 21.534], [2.065, 1.248, 21.054], [7.324, -0.166, 21.537], [5.568, 1.243, 21.054], [3.895, 0.06, 19.39], [10.824, -0.163, 21.54], [10.824, 8.901, 23.072], [10.839, 5.717, 19.283], [5.574, 9.216, 21.248], [9.073, 1.247, 21.058], [5.574, 7.75, 22.644], [7.392, 9.23, 17.748], [9.069, 1.582, 19.047], [2.07, 2.495, 22.644], [9.033, 0.972, 15.688], [7.317, 3.644, 23.067], [2.265, 6.437, 18.824], [8.961, 6.486, 18.887], [2.133, 1.755, 18.887], [9.075, 7.75, 22.644], [7.209, 7.739, 19.096], [7.321, 5.084, 21.543], [3.821, 5.085, 21.55], [5.575, 6.498, 18.903], [5.534, 10.417, 17.387], [2.073, 7.752, 22.649], [10.821, 1.205, 23.015], [8.696, 2.548, 17.077], [7.322, 2.631, 19.305], [4.056, 7.728, 18.622], [10.823, 5.087, 21.55], [9.076, 6.496, 21.062], [6.036, 6.556, 15.31], [10.682, 0.057, 19.452], [7.264, 0.032, 19.378], [9.073, 3.97, 21.257], [9.077, 9.218, 21.252], [3.91, 2.622, 18.971], [3.823, 6.456, 23.02], [7.891, 6.474, 14.44], [3.818, 1.202, 23.005], [2.072, 3.971, 21.262], [7.326, 6.454, 23.015], [10.827, 9.57, 17.735], [9.327, 8.131, 17.759], [5.568, 3.967, 21.252], [9.071, 2.498, 22.644], [10.82, 3.646, 23.076], [5.542, 1.444, 18.906], [4.301, 5.663, 14.928], [2.069, 6.498, 21.066], [6.772, 3.784, 14.372], [3.443, 9.597, 15.602], [9.227, 8.196, 13.934], [1.455, 4.382, 14.52], [10.838, 4.027, 16.861], [5.25, 10.428, 11.563], [5.57, 10.008, 15.164], [2.102, 2.648, 17.057], [8.141, 4.865, 12.809], [3.908, 3.817, 16.503], [5.528, 8.138, 14.003], [10.106, 2.599, 15.007], [5.894, 2.489, 12.246], [2.465, 6.382, 13.872], [5.721, 8.352, 11.934], [5.868, 5.388, 17.146], [5.02, 1.66, 14.674], [5.83, 2.635, 17.212], [2.23, 5.435, 17.161], [1.691, 10.266, 14.282]]}, "notes_on_the_results": {"known_limit": "Where our DFT code holds a lanthanide's 4f shell in the core, it uses pslibrary's PAW files with an added f projector. That projector was set by agreement with VASP, so a repeat in VASP isn't wholly independent. "}, "run_times": ["melt and quench of 2 cells with the learned potential PET-MAD, 64 runs (164 atoms): 3,372 to 6,911 s each on 4 vCPUs (AMD EPYC).", "r²SCAN relaxation in our DFT code, 128 runs (164 atoms): 130 to 1,704 s each on 16 vCPUs (AMD EPYC, Intel Xeon).", "HSE06 single point in our DFT code, 4 runs (164 atoms): 450 to 790 s each on 16 vCPUs (AMD EPYC)."]}